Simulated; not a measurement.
{"formula": "Lu(IO3)F2", "space_group": "C2", "property": "electric field gradients and quadrupole couplings", "method": {"name": "r²SCAN", "program": "dft", "known_error": "In our tests on 74 crystals, 83 quadrupole couplings of various elements lay typically 10% from the measured ones, and within 25% four times in five, though small ones can be far off."}, "notes": ["The gradients are for atoms at rest. Vzz is the tensor's principal value of largest size. A coupling is the size of eQVzz/h, for the isotope's tabulated quadrupole moment Q (Stone, IAEA, INDC(NDS)-0833, 2021). A site's number counts its element's sites in the structure's order.", "Spin–orbit coupling is left out, which can move the gradients at and beside Lu and I. In our tests it moved some heavy elements' by next to nothing, and Bi's in Bi₂Se₃ by over half.", "The remaining notes are on the crystal's structure and ground state.", "The gap in r²SCAN is typically 20 to 30% too narrow, by our tests.", "With spin–orbit coupling a gap in r²SCAN is usually too narrow, so it needn't be nearer the real one than the gap without."], "caution": "Some of these results are doubtful; see the notes after them.", "values": {"sites": {"Lu": {"Vzz_1e21_V_per_m2": -13.3, "asymmetry": 0.56, "isotope": "175Lu", "quadrupole_coupling_size_MHz": 1124, "highest_NQR_line_MHz": 233}, "I": {"Vzz_1e21_V_per_m2": -57.6, "asymmetry": 0.04, "Vzz_axis": "at 63° to its shortest bond (to O)", "isotope": "127I", "quadrupole_coupling_size_MHz": 958, "highest_NQR_line_MHz": 287}, "O1": {"Vzz_1e21_V_per_m2": 13.8, "asymmetry": 0.32, "isotope": "17O", "quadrupole_coupling_size_MHz": 8.53, "highest_NQR_line_MHz": 2.51}, "O2": {"Vzz_1e21_V_per_m2": 14.4, "asymmetry": 0.13, "isotope": "17O", "quadrupole_coupling_size_MHz": 8.92, "highest_NQR_line_MHz": 2.67}, "O3": {"Vzz_1e21_V_per_m2": 14.6, "asymmetry": 0.25, "isotope": "17O", "quadrupole_coupling_size_MHz": 9.05, "highest_NQR_line_MHz": 2.68}, "F1": {"Vzz_1e21_V_per_m2": 6.04, "asymmetry": 0.55}, "F2": {"Vzz_1e21_V_per_m2": -3.19, "asymmetry": 0.88}, "F3": {"Vzz_1e21_V_per_m2": 5.46, "asymmetry": 0.87}}}, "structure": {"cell": {"a": 12.259, "b": 5.258, "c": 5.794, "beta": 101.26}, "sites": [["Lu", "4c", 0.1128, 0, 0.3415], ["I", "4c", 0.1325, 0.462, 0.8621], ["O", "4c", 0.0821, 0.1832, 0.6838], ["O", "4c", 0.1043, 0.3691, 0.1456], ["O", "4c", 0.2208, 0.8762, 0.0862], ["F", "2a", 0, 0.868, 0], ["F", "2b", 0, 0.7564, 0.5], ["F", "4c", 0.22, 0.6936, 0.5346]], "relaxed_in": "r²SCAN", "starting_structure": "a guess, made by putting other elements into another crystal's structure, and relaxing or resizing it with learned potentials"}, "ground_state": {"method": "r²SCAN", "program": "dft", "energy_above_hull_meV_per_atom": 3, "magnetic_order": "none"}, "notes_on_the_results": {"notes": ["Among the atoms of I, Vzz lies along 2 different directions.", "By Löwdin's projections, I's p orbital along the axis of Vzz holds 1.13 electrons, and the two across it 0.81 each on average. These counts move charge from anions to cations, so they compare only between sites with like neighbours, and to about 0.03 electron. In our tests such counts followed large changes of a gradient, but not always those of about 10%.", "Where the asymmetry is near 1, Vzz's sign and axis say little."]}, "run_times": {"this_property": ["r²SCAN single point with electric field gradients (14 atoms, 243 k-points): 15 s on 16 vCPUs (Intel Xeon).", "r²SCAN single point (14 atoms, 243 k-points): 18 s on 16 vCPUs (Intel Xeon).", "Together these used 8.8 vCPU-minutes."]}}